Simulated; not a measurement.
{"formula": "Ni2MnTi3(PO4)6", "space_group": "R3", "property": "effective masses", "method": {"name": "r²SCAN+U without spin–orbit coupling or phonons, as the bare bands' conductivity masses, averaged over each edge's carriers at 300 K", "program": "The DFT code and BoltzTraP2 26.3.1"}, "notes": ["A carrier's mass is the harmonic mean over directions.", "The distance to the next band is the least at one k-point, among the states within 0.1 eV of the edge.", "The moments are held in their order, which a real crystal may have lost at 300 K. Another order, even of nearly the same energy, can halve or double a heavy mass.", "Values are capped at 50 mₑ. A heavier mass is only rough, and the interpolation's noise can make it far too light.", "These masses can depend strongly on the U, and with the same U two codes differed by a quarter in one of our tests. Real carriers in such a crystal may hop as small polarons, which are left out.", "The remaining notes are on the crystal's structure and ground state.", "In our tests on oxides, the gap in r²SCAN with a U missed measured ones by 0.5 eV on average, and was about as often too wide as too narrow.", "r²SCAN+U can choose the wrong magnetic order, or give one to a crystal that really has none."], "caution": "Some of these results are doubtful; see the notes after them.", "values": {"electron_mass_mₑ": 34, "electron_masses_by_direction_mₑ": {"in the ab plane": "over 50", "along c": 19}, "electron_density_of_states_mass_mₑ": 13, "effective_density_of_conduction_states_at_300_K_per_cm3": 1.1e+21, "distance_to_the_next_conduction_band_of_its_spin_eV": 0.0, "hole_mass_mₑ": "over 50", "hole_masses_by_direction_mₑ": {"in the ab plane": "over 50", "along c": "over 50"}, "hole_density_of_states_mass_mₑ": 22, "effective_density_of_valence_states_at_300_K_per_cm3": 2.6e+21, "distance_to_the_next_valence_band_of_its_spin_eV": 0.0}, "structure": {"cell": {"a": 8.594, "c": 20.383}, "sites": [["Ni", "3a", 0, 0, 0.0004], ["Ni", "3a", 0, 0, 0.4994], ["Mn", "3a", 0, 0, 0.1422], ["Ti", "3a", 0, 0, 0.3519], ["Ti", "3a", 0, 0, 0.6438], ["Ti", "3a", 0, 0, 0.8553], ["P", "9b", 0.0334, 0.365, 0.9129], ["P", "9b", 0.0413, 0.672, 0.4145], ["O", "9b", 0.0047, 0.1909, 0.306], ["O", "9b", 0.0011, 0.8092, 0.8098], ["O", "9b", 0.0171, 0.1787, 0.9246], ["O", "9b", 0.0173, 0.8381, 0.4234], ["O", "9b", 0.1193, 0.4499, 0.8498], ["O", "9b", 0.1622, 0.6932, 0.7336], ["O", "9b", 0.1679, 0.7038, 0.3566], ["O", "9b", 0.1618, 0.4946, 0.244]], "relaxed_in": "r²SCAN+U (U = 2.4 eV on Ni, 1.7 eV on Mn and 1.4 eV on Ti)", "starting_structure": "a calculated one from the Materials Project"}, "ground_state": {"method": "r²SCAN+U", "program": "dft", "energy_above_hull_meV_per_atom": 36, "magnetic_order": "antiferromagnetic"}, "notes_on_the_results": {"notes": ["Electrons: 58 mₑ in the ab plane and 18.9 along c, with a harmonic mean of 34.2. Their density-of-states mass, with all bands and valleys, is 12.7 mₑ. At the edge's own wavevector, the next band of its spin lies 0.08 eV higher. Among the states within 0.1 eV of the edge, that vertical distance falls to zero.", "Holes: 160 mₑ in the ab plane and 28000 along c, with a harmonic mean of 240. Their density-of-states mass, with all bands and valleys, is 21.9 mₑ. At the edge's own wavevector, the next band of its spin lies 0.03 eV lower. Among the states within 0.1 eV of the edge, that vertical distance falls to zero.", "The gap of these bands, 1.17 eV, is well under HSE06's, 2.14, but HSE06 can overstate the gaps of such compounds, so either may be the nearer.", "The magnetic cell is twice as large as the crystal's primitive cell. That folds the bands, so the next band can be the same one, brought from another wavevector.", "The interpolation failed our checks on a uniform k-mesh of 64 points, so these masses are from one of 196, with any finer points near the band edges.", "A check of the slopes at some points suggests that the interpolation makes the electrons about 9% too heavy."], "on_the_method": {"known_error": "We have no test on magnets or on bands as narrow as its electrons' and holes', whose masses depend strongly on the functional and the U, and whose real carriers often hop as small polarons."}}, "run_times": {"this_property": ["r²SCAN+U single point with band energies, 13 runs (72 atoms, 49 k-points, spin-polarised): from 69 s (bands at 12 k-points) to 11 min (bands at 160 k-points) on 16 vCPUs (AMD EPYC), summing to 95 min.", "BoltzTraP2, band interpolation and Boltzmann transport, 2 runs (72 atoms, 32 bands): 6 s (28 irreducible k-points) and 9 s (190 irreducible k-points) on 4 vCPUs (AMD EPYC).", "Together these used 25 vCPU-hours."]}}